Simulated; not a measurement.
{"formula": "HfMn6Ga6", "space_group": "Imm2", "property": "magnetic moments under pressure", "method": {"name": "r²SCAN, from cells of slightly less and more volume with the shape and atoms relaxed, at 0 K", "program": "dft", "known_error": "In our tests of r²SCAN on three strongly magnetic metals, the net moment's fall with pressure was within 12% of the measured one in two of them, but three times too small in YFe₂, and in 29 crystals whose d ln m/d ln V was 1 or more, another meta-GGA found no magnetic order in half, and typically differed by a factor of two in the rest."}, "notes": ["r²SCAN can give V, Cr or Mn moments that are too large, or that the real metal lacks, and may then make it far too soft. In one test, on ten metals in which a third or more of the atoms were of those elements and had at least 1 μB, three bulk moduli were 24 to 43% below the measured ones, and the rest within 18%.", "The values leave out spin–orbit coupling.", "The remaining notes are on the crystal's structure and ground state.", "r²SCAN can give a metal moments that are too large, or that the real one lacks, and can choose the wrong order.", "r²SCAN's large moments on Mn made several metals' volumes over 5% too large in our tests."], "structure": {"cell": {"a": 8.464, "b": 8.907, "c": 5.165}, "sites": [["Hf", "2a", 0, 0, 0], ["Mn", "4c", 0.2465, 0, 0.4919], ["Mn", "8e", 0.2451, 0.2533, 0.2269], ["Ga", "4c", 0.3404, 0, 0.0075], ["Ga", "4d", 0, 0.1643, 0.4866], ["Ga", "4d", 0, 0.3434, 0.9574]], "relaxed_in": "r²SCAN", "starting_structure": "a calculated one from the Open Quantum Materials Database"}, "values": {"log_moment_slope_with_log_volume": 1.11, "hydrostatic_bulk_modulus_GPa": 90.7}, "ground_state": {"method": "r²SCAN", "program": "dft", "energy_above_hull_meV_per_atom": 49, "magnetic_order": "antiferromagnetic"}, "notes_on_the_results": {"notes": ["With 2% less and more volume (steps of 0.02 in ln V), and the shape and atoms relaxed, in the same magnetic order, the pressure changes by +1.90 and −1.72 GPa, which is a bulk modulus of 90.7 GPa. Each 1% of volume changes a by 0.23%, b by 0.35% and c by 0.42%.", "The integral of the spin density's size, which is 1.64 μB per atom, changes by −2.24% when squeezed and by +2.18% when stretched, so d ln m/d ln V is 1.11.", "The remaining notes are on the crystal's structure and ground state.", "The crystal's relaxation began in space group Immm with 13 atoms in the primitive cell, and didn't keep that symmetry."]}, "run_times": {"this_property": ["r²SCAN relaxation in a fixed cell, 6 runs (26 atoms, 224 k-points, spin-polarised): from 3.2 min (4 steps) to 6.2 min (5 steps) on 16 vCPUs (Intel Xeon), summing to 27 min."]}}